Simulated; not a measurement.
{"formula": "Cu3AsSe2S2", "space_group": "Fmm2", "property": "surface energy and work function", "of": {"face": "(0 0 1)", "terminations": ["half a plane of Se, with As at 1.40 Å beneath it as cut", "half a plane of Se, with 2 Cu at 1.46 Å beneath it as cut"]}, "method": {"name": "r²SCAN on a slab", "program": "dft", "known_error": "In our r²SCAN tests, work functions were 0.2 eV too low on average and up to 0.7 (37 faces of 16 crystals), and five elements' mean surface energies within 21% of measurement; compounds' are untested."}, "notes": ["The surface stress is rough: in our test on one face of a metal, it went from 0.8 to 1.9 N/m with the mesh and the thickness.", "The cut leaves half of one plane on each side, and a face that ends in a whole plane can have very different values.", "The cut breaks 10.3 Cu–Se (2.40 to 2.42 Å) and 3.4 As–Se (2.41 Å) bonds per nm², for the two new faces together.", "The slab's two sides differ, so its energy and stress are their means, and any pair of numbers is in the order of the terminations.", "The slab is bare and stoichiometric. A learned potential (PET-OMat) chose its cut and starting positions, from which r²SCAN relaxed it, with its middle held. A reconstruction may have been missed, and no other thickness was tried.", "The remaining notes are on the crystal's structure and ground state.", "r²SCAN puts Cu's and Ag's filled d levels too high, so such a compound's gap is typically 0.6 to 1.1 eV too narrow, and can close."], "structure": {"cell": {"a": 7.592, "b": 7.703, "c": 10.787}, "sites": [["Cu", "4a", 0, 0, 0], ["Cu", "8b", 0.25, 0.25, 0.2241], ["As", "4a", 0, 0, 0.4894], ["Se", "8c", 0, 0.245, 0.8598], ["S", "8d", 0.2529, 0, 0.1151]], "relaxed_in": "r²SCAN", "starting_structure": "a calculated one from the Open Quantum Materials Database", "slab": {"atoms": 48, "thickness_A": 16.2, "surface_cell": {"a": 5.41, "b": 10.82, "gamma": 89.2}}}, "values": {"mean_surface_energy_J_per_m2": 0.49, "work_function_eV": [5.62, 5.34], "mean_tensile_surface_stress_averaged_over_directions_N_per_m": 0.6, "outer_atoms_move_out_from_slab_middle_A": [{"Se": -0.12}, {"Se": 0.21}]}, "ground_state": {"method": "r²SCAN", "program": "dft", "energy_above_hull_meV_per_atom": 28, "magnetic_order": "none"}, "notes_on_the_results": {"notes": ["Relaxing forms new Se–Se bonds of 2.41 Å."]}, "run_times": {"this_property": ["The learned potential PET-OMat, first guess at the structure, which DFT may not use (8 atoms): 9 s on 4 vCPUs (AMD EPYC).", "The learned potential PET-OMat, screening and relaxations of candidate slabs, 4 runs (at most 112 atoms): from 24 s (1 face) to 4.1 min (13 faces) on 16 vCPUs, summing to 6.1 min.", "r²SCAN relaxation in a fixed cell, 3 runs (cell with vacuum): from 46 s (24 atoms, 36 k-points, 6 steps) to 2.7 min (48 atoms, 28 k-points, 5 steps) on 16 vCPUs (AMD EPYC), summing to 4.2 min.", "r²SCAN single point, 6 runs: from 22 s (8 atoms, 1,458 k-points) to 1.8 min (16 atoms, 650 k-points) on 16 vCPUs, summing to 5.9 min.", "Together these used 4.3 vCPU-hours.", "These runs were for 3 cuts of its faces together."]}}